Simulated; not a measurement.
{"formula": "CsCaBi", "space_group": "P4/nmm", "property": "refractive index and optical absorption", "method": {"name": "r²SCAN+rVV10 by independent particles, moved to HSE06's gap, without excitons, local fields, phonons or spin–orbit coupling", "program": "dft", "known_error": "In our tests on 54 crystals with direct gaps over 1.2 eV, it missed the refractive index measured below the gap by 3% on average, while Abbe numbers were about a quarter too high, and absorption near the edge was often only half the measured."}, "notes": ["If p, d or f levels of Bi form a band edge, spin–orbit coupling mixes them, which can shrink the spread between polarisations.", "The onsets share the error of HSE06's gap. In our tests on 56 compounds of Tl, Pb or Bi, HSE06 without spin–orbit coupling missed the measured gap by 0.5 eV on average, and was usually too wide.", "The remaining notes are on the crystal's structure and ground state.", "Without spin–orbit coupling, the gap in r²SCAN+rVV10 of a compound of Pb, Bi or Po can be far wider than the real one, as it is in PbTe and Bi₂Te₃.", "With spin–orbit coupling a gap in r²SCAN+rVV10 is usually too narrow, so it needn't be nearer the real one than the gap without."], "caution": "Some of these results are doubtful; see the notes after them.", "values": {"refractive_index_at_long_wavelengths": 2.61, "electronic_permittivity": 6.82, "refractive_index_at_589_nm": 3.31, "refractive_index_at_589_nm_by_polarisation": {"across c": 3.27, "along c": 3.39}, "birefringence_at_long_wavelengths": 0.005, "birefringence_at_589_nm": 0.121, "abbe_number": null, "onset_of_direct_absorption_at_1_per_μm_eV": 1.85, "onset_above_band_gap_eV": 0.2, "onset_of_direct_absorption_at_10_per_μm_eV": 2.3, "direct_absorption_at_589_nm_per_μm": 3.5, "efficiency_of_an_ideal_solar_cell_0.5_μm_thick_by_direct_absorption_percent": 22.2}, "structure": {"origin_choice": 2, "cell": {"a": 5.478, "c": 8.882}, "sites": [["Cs", "2c", 0.25, 0.25, 0.3652], ["Ca", "2a", 0.75, 0.25, 0], ["Bi", "2c", 0.25, 0.25, 0.809]], "relaxed_in": "r²SCAN+rVV10", "starting_structure": "a calculated one, made by putting other elements into a structure from the Materials Project or the Crystallography Open Database and relaxing it with the learned potential PET-OMat"}, "ground_state": {"method": "r²SCAN+rVV10", "program": "dft", "energy_above_hull_meV_per_atom": 0, "magnetic_order": "none"}, "notes_on_the_results": {"notes": ["Every transition is moved up by 0.10 eV, which makes the least direct gap 1.81 eV, as in HSE06. The band gap in HSE06 is 1.65 eV, and without phonons nothing is absorbed between the two.", "The transition across r²SCAN+rVV10's least direct gap, at Γ, is allowed: its Kane energy 2|p|²/m is 5.00 eV, as a mean over polarisations (7.5 across c and 0.00 along c). That is summed over the 2 transitions within about 0.03 eV of the lowest.", "Some polarisation reaches 1 per μm at 1.83 eV, and at 2.00 eV all of them do, a spread of 0.17 eV. By axis, it is first reached at 1.83 eV across c and 2.00 eV along c.", "Up to 9 eV, the mean ε₂, smoothed by 0.1 eV, has a peak of 13 at 3.3 eV.", "Light of 589 nm lies above the direct gap, so the index there is the real part of a complex one, which we haven't tested and which can change fast with the wavelength. The mean index rises by 0.5654 from 656 to 486 nm, for an Abbe number of 4.1, which doesn't count, since the crystal absorbs at or near those wavelengths.", "Sunlight (AM1.5G) offers 24.0 mA/cm² above the band gap of 1.65 eV, of which a film 500 nm thick on a mirror, with no reflection at its front, absorbs 18.0 by direct transitions. With only the radiative loss of a perfect absorber with that gap, a film's efficiency would be 22.2%.", "Spin–orbit coupling, which is left out, narrows the least direct gap by 0.46 eV, and may move the onsets by as much. The absorption at 589 nm could then be much stronger. A solar cell's efficiency could be far from this one."]}, "run_times": {"this_property": ["HSE06 single point with band energies (6 atoms, 75 k-points, bands at 6 k-points): 18 s on 16 vCPUs (Intel Xeon).", "r²SCAN+rVV10 single point with independent-particle optics (6 atoms, 64 k-points, 89 bands, k·p interpolation between the k-points): 61 s on 4 vCPUs (Intel Xeon).", "r²SCAN+rVV10 single point with independent-particle optics (6 atoms, 64 k-points, 1 k-point for the optics, 25 empty bands): 15 s on 4 vCPUs (Intel Xeon).", "Together these used 9.9 vCPU-minutes."]}}